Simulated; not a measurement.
{"formula": "MgNi4CoO8", "space_group": "P-1", "property": "electric field gradients and quadrupole couplings", "method": {"name": "r²SCAN+U (U = 2.4 eV on Ni and 2.3 eV on Co)", "program": "our DFT code", "known_error": "In our tests on 74 crystals, none a known magnet or with a U, 83 quadrupole couplings lay typically 10% from the measured ones, but small ones can be far off, and in four salts with nearly degenerate d orbitals Fe's Mössbauer splittings were mostly 1.6 to 3 times too large."}, "notes": ["The gradients are for atoms at rest. Vzz is the tensor's principal value of largest size. A coupling is the size of eQVzz/h, for the isotope's tabulated quadrupole moment Q (Stone, IAEA, INDC(NDS)-0833, 2021). A site's number counts its element's sites in the structure's order.", "The gradient at Ni1, Ni2, Ni3 and Ni4 is less sure than the known error says. In our repeats of gradients over 0.3 × 10²¹ V/m² that passed our other checks, our DFT code's and VASP's sizes differed by over a quarter at 17 of 48 sites of Ni and 12 of 44 of Ir, against 4% of all others.", "The gradients are those of the magnetic state, whose order, uneven filling of the orbitals or slight distortion can give a site a gradient or an asymmetry that the structure's symmetry forbids. Where it makes a site's atoms differ, the largest is given. An NQR line leaves out the hyperfine field of that order, which would split it.", "The remaining notes are on the crystal's structure and ground state.", "In our tests on oxides, the gap in r²SCAN with a U missed measured ones by 0.5 eV on average, and was about as often too wide as too narrow.", "r²SCAN+U can choose the wrong magnetic order, or give one to a crystal that really has none."], "caution": "Some of these results are doubtful; see the notes after them.", "values": {"sites": {"Mg": {"Vzz_1e21_V_per_m2": -0.89, "asymmetry": 0.66, "isotope": "25Mg", "quadrupole_coupling_size_MHz": 4.3, "highest_NQR_line_MHz": 1.2}, "Ni1": {"Vzz_1e21_V_per_m2": 0.71, "asymmetry": 0.57, "isotope": "61Ni", "quadrupole_coupling_size_MHz": 2.78, "highest_NQR_line_MHz": 1.46}, "Ni2": {"Vzz_1e21_V_per_m2": -1.59, "asymmetry": 0.91, "isotope": "61Ni", "quadrupole_coupling_size_MHz": 6.22, "highest_NQR_line_MHz": 3.51}, "Ni3": {"Vzz_1e21_V_per_m2": -0.89, "asymmetry": 0.6, "isotope": "61Ni", "quadrupole_coupling_size_MHz": 3.49, "highest_NQR_line_MHz": 1.85}, "Ni4": {"Vzz_1e21_V_per_m2": -0.33, "asymmetry": 0.65, "isotope": "61Ni", "quadrupole_coupling_size_MHz": 1.31, "highest_NQR_line_MHz": 0.697}, "Co": {"Vzz_1e21_V_per_m2": -15.9, "asymmetry": 0.19, "Vzz_axis": "towards a neighbouring O", "isotope": "59Co", "quadrupole_coupling_size_MHz": 162, "highest_NQR_line_MHz": 34.6}, "O1": {"Vzz_1e21_V_per_m2": 5.16, "asymmetry": 0.75, "isotope": "17O", "quadrupole_coupling_size_MHz": 3.19, "highest_NQR_line_MHz": 0.88}, "O2": {"Vzz_1e21_V_per_m2": -7.14, "asymmetry": 0.65, "isotope": "17O", "quadrupole_coupling_size_MHz": 4.42, "highest_NQR_line_MHz": 1.24}, "O3": {"Vzz_1e21_V_per_m2": 5.22, "asymmetry": 0.98, "isotope": "17O", "quadrupole_coupling_size_MHz": 3.23, "highest_NQR_line_MHz": 0.857}, "O4": {"Vzz_1e21_V_per_m2": 6.81, "asymmetry": 0.62, "isotope": "17O", "quadrupole_coupling_size_MHz": 4.22, "highest_NQR_line_MHz": 1.19}}}, "structure": {"cell": {"a": 5.733, "b": 5.815, "c": 5.828, "alpha": 89.69, "beta": 119.52, "gamma": 119.59}, "sites": [["Mg", "1a", 0, 0, 0], ["Ni", "1d", 0.5, 0, 0], ["Ni", "1f", 0.5, 0, 0.5], ["Ni", "1g", 0, 0.5, 0.5], ["Ni", "1h", 0.5, 0.5, 0.5], ["Co", "1b", 0, 0, 0.5], ["O", "2i", 0.0009, 0.7749, 0.7273], ["O", "2i", 0.0441, 0.7941, 0.2951], ["O", "2i", 0.4634, 0.2097, 0.7086], ["O", "2i", 0.5011, 0.2276, 0.2726]], "relaxed_in": "r²SCAN+U (U = 2.4 eV on Ni and 2.3 eV on Co)", "starting_structure": "a calculated one from the Materials Project"}, "ground_state": {"method": "r²SCAN+U", "program": "our DFT code", "energy_above_hull_meV_per_atom": 30, "magnetic_order": "ferrimagnetic"}, "notes_on_the_results": {"notes": ["By Löwdin's projections, Co's d orbitals hold 7.09 electrons, and dxy + dx²−y² − (dxz + dyz)/2 − dz² is −0.55, with z along the axis of Vzz. These counts move charge from anions to cations, so they compare only between sites with like neighbours, and to about 0.03 electron. A positive imbalance makes Vzz more positive, but uneven p orbitals, which aren't counted, often outweigh it.", "Where the asymmetry is near 1, Vzz's sign and axis say little.", "The remaining notes are on the crystal's structure and ground state.", "Learned potentials relaxed some other structures of this formula and put them higher, and DFT didn't calculate them, so one may still be lower.", "The electrons with a U may settle in several states, and this is the lowest that a search found in this cell."]}, "run_times": {"this_property": ["Our DFT code, r²SCAN+U single point with electric field gradients (14 atoms, 7×7×7 k-mesh, spin-polarised): 58 s on 16 vCPUs (AMD EPYC).", "Our DFT code, r²SCAN+U single point (14 atoms, 7×7×7 k-mesh, spin-polarised): 87 s on 16 vCPUs (AMD EPYC).", "Together these used 39 vCPU-minutes."]}}